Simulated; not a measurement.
{"formula": "La3Ga4Cl", "space_group": "I4/mcm", "property": "Seebeck coefficient against doping and temperature", "of": {"carriers": "holes"}, "method": {"name": "Boltzmann equation at a constant relaxation time, on r²SCAN's bands with spin–orbit coupling", "program": "The DFT code and BoltzTraP2 26.3.1", "known_error": "In our tests on six undoped semimetals at 300 K, it had the wrong sign in four, and missed the measured coefficients by 9 to 177 μV/K. In later tests with the DFT code on ScAs and WSi₂, whose bands overlap by over 1 eV, it had the right signs, and missed their small coefficients by up to 7 μV/K. Our only test on a doped crystal whose bands overlap by over 0.1 eV in r²SCAN was Cu₃SbSe₄, which is really a semiconductor, and there it missed measured coefficients by up to 340 μV/K."}, "notes": ["Each mass is that of one parabolic band with as many holes and the same conductivity or Seebeck coefficient. Those are of the holes alone, and count the undoped crystal's own among them.", "The values without an axis are for grains of all orientations side by side.", "While one sign of carrier conducts, the coefficient depends on how the relaxation time changes with energy, and not on its length. The second set of values has scattering in proportion to the density of states, which in doped crystals missed measurements by more, nearly always falling short, and sometimes had the wrong sign. Among undoped semimetals it had the measured sign in CoSi, NbP, NbAs, TaAs and ScAs, but on r²SCAN's bands not in Fe₂VAl.", "Doping only moves the Fermi level in the static crystal's bands, which is crude at 10²¹ per cm³. Phonon drag and polarons are left out, and whether the crystal can be so doped or so heated isn't calculated."], "caution": "Some of these results are doubtful; see the notes after them.", "values": {"net_doping_per_cm3": [1e+18, 1e+19, 1e+20, 1e+21], "seebeck_coefficient_microvolt_per_K": {"300 K": [-4, -4, -4, -3], "600 K": [-2, -2, -2, -3], "900 K": [3, 3, 2, 0]}, "seebeck_coefficient_with_scattering_by_density_of_states_microvolt_per_K": {"300 K": [15, 15, 15, 7], "600 K": [21, 21, 20, 10], "900 K": [23, 22, 21, 8]}, "seebeck_coefficient_by_axis_microvolt_per_K": {"a": {"300 K": [6, 6, 5, 2], "600 K": [12, 11, 11, 7], "900 K": [19, 19, 18, 14]}, "c": {"300 K": [-18, -18, -18, -13], "600 K": [-22, -22, -23, -23], "900 K": [-22, -22, -23, -27]}}, "conductivity_over_relaxation_time_1e18_per_ohm_m_s": {"300 K": [140, 140, 130, 130], "600 K": [130, 130, 130, 130], "900 K": [130, 130, 130, 130]}, "conductivity_over_relaxation_time_by_axis_1e18_per_ohm_m_s": {"a": {"300 K": [120, 120, 120, 130], "600 K": [120, 120, 120, 130], "900 K": [120, 120, 120, 130]}, "c": {"300 K": [160, 160, 160, 130], "600 K": [160, 160, 160, 140], "900 K": [150, 150, 150, 140]}}, "undoped_seebeck_coefficient_microvolt_per_K": {"300 K": -4, "600 K": -2, "900 K": 3}, "undoped_seebeck_coefficient_with_scattering_by_density_of_states_microvolt_per_K": {"300 K": 15, "600 K": 21, "900 K": 23}, "undoped_seebeck_coefficient_by_axis_microvolt_per_K": {"a": {"300 K": 6, "600 K": 12, "900 K": 19}, "c": {"300 K": -18, "600 K": -22, "900 K": -22}}, "undoped_conductivity_over_relaxation_time_1e18_per_ohm_m_s": {"300 K": 140, "600 K": 130, "900 K": 130}, "undoped_conductivity_over_relaxation_time_by_axis_1e18_per_ohm_m_s": {"a": {"300 K": 120, "600 K": 120, "900 K": 120}, "c": {"300 K": 160, "600 K": 160, "900 K": 150}}, "undoped_carriers_of_each_sign_per_cm3": {"300 K": 9.8e+20, "600 K": 1.1e+21, "900 K": 1.2e+21}, "fermi_level_below_the_valence_band_top_eV": {"300 K": [0.34, 0.34, 0.34, 0.42], "600 K": [0.34, 0.34, 0.35, 0.43], "900 K": [0.35, 0.35, 0.36, 0.43]}, "conductivity_mass_in_electron_masses": {"300 K": [0.42, 0.42, 0.42, 0.46], "600 K": [0.44, 0.44, 0.44, 0.48], "900 K": [0.48, 0.48, 0.48, 0.53]}, "seebeck_mass_in_electron_masses": {"300 K": [0.94, 0.94, 0.93, 0.82], "600 K": [0.9, 0.89, 0.89, 0.82], "900 K": [0.86, 0.86, 0.85, 0.79]}, "highest_power_factor_over_relaxation_time_1e10_W_per_m_K2_s": {"900 K": 0.1}, "doping_at_that_power_factor_per_cm3": {"900 K": 1e+17}, "seebeck_coefficient_at_that_power_factor_microvolt_per_K": {"900 K": 3}, "overlap_of_these_bands_eV": 0.68}, "structure": {"cell": {"a": 8.197, "c": 11.419}, "sites": [["La", "4a", 0, 0, 0.25], ["La", "8h", 0.1606, 0.6606, 0], ["Ga", "16l", 0.1427, 0.6427, 0.2998], ["Cl", "4c", 0, 0, 0]], "relaxed_in": "r²SCAN", "starting_structure": "a measured one from the Crystallography Open Database"}, "ground_state": {"method": "r²SCAN", "program": "dft", "energy_above_hull_meV_per_atom": 0, "magnetic_order": "none"}, "notes_on_the_results": {"notes": ["The undoped crystal's own electrons and holes change the coefficient by 10 μV/K or more up to 10²¹ per cm³ at 300 K, up to 10²¹ at 600 K and up to 10²¹ at 900 K, and the second set's often at heavier doping and lower temperature too. Those values, of which some even have their sign reversed, hang on the overlap, and on giving electrons and holes the same relaxation time. r²SCAN can close a real gap. HSE06 gives these bands no gap.", "The bands have an overlap of 0.68 eV, against an overlap of 0.73 eV without spin–orbit coupling. A narrow gap or an overlap can change much with the method, and these results with it. r²SCAN puts empty f bands too low and filled ones too high, so these results would be unreliable if the narrow f bands of La lay near a band edge, which this calculation doesn't tell.", "Within 0.3 eV of their top, the valence bands have maxima at the zone-boundary point k = (0, 0, 1) (one valley), at the zone-boundary point k = (0, 0, 1) (one valley, 0.07 eV lower) and at a point near k = (0, 0, 0.31) (2 valleys, 0.16 eV lower). Here k is in the reciprocal axes of the conventional cell. Valleys with a barrier of under 15 meV between them count as one.", "BoltzTraP2 interpolated the bands from 604 k-points that symmetry leaves distinct, and misses further points in and around the overlap by about 7 meV.", "If the real crystal has a gap, even HSE06 may leave it too narrow or closed, since the structure was relaxed without one, which can move the bonds that set it.", "The undoped values hang on the overlap, and the coefficient above all on the assumption that electrons and holes have the same relaxation time. At 300 and 600 K the two sets disagree even in its sign, so the bands alone don't settle it.", "The highest power factor is sought among the dopings of 10¹⁷ to 10²¹ per cm³ that give the coefficient the carriers' own sign, and leave the Fermi level within 0.5 eV of the overlap. At 900 K it is still rising at one of those limits. At 300 and 600 K there is no such doping. At 900 K its coefficient is under 100 μV/K in size, so the carriers' own conduction of heat would leave a poor thermoelectric."]}, "run_times": {"this_property": ["r²SCAN+SOC single point with band energies, 6 runs (16 atoms, 5×5×5 k-mesh): from 67 s (bands at 18 k-points) to 2.8 min (bands at 124 k-points) on 16 vCPUs, summing to 12 min.", "BoltzTraP2, band interpolation and Boltzmann transport (16 atoms, 19 bands, 604 irreducible k-points): 15 s on 4 vCPUs (AMD EPYC).", "BoltzTraP2, band interpolation and search for valleys (16 atoms, 19 bands, 604 irreducible k-points): 10 s on 4 vCPUs (AMD EPYC).", "Together these used 3.3 vCPU-hours."]}}